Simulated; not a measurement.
{"formula": "CsBaAsS4", "space_group": "Pnma", "property": "effective masses", "method": {"name": "r²SCAN+rVV10 without spin–orbit coupling or phonons, as the bare bands' conductivity masses, averaged over each edge's carriers at 300 K", "program": "The DFT code and BoltzTraP2 26.3.1", "known_error": "In our tests against HSE06 with spin–orbit coupling, r²SCAN's mean masses were 8% off for the electrons of 12 semiconductors and 13% off for the holes of nine, which were mostly too light."}, "notes": ["A carrier's mass is the harmonic mean over directions.", "The distance to the next band is the least at one k-point, among the states within 0.1 eV of the edge.", "Coordinates of k are in the reciprocal axes of the conventional cell.", "The remaining notes are on the crystal's structure and ground state.", "The gap in r²SCAN+rVV10 is typically 20 to 30% too narrow, by our tests."], "values": {"electron_mass_mₑ": 0.66, "electron_masses_by_direction_mₑ": {"along b": 0.45, "along c": 0.72, "along a": 1.1}, "electron_density_of_states_mass_mₑ": 0.67, "effective_density_of_conduction_states_at_300_K_per_cm3": 1.4e+19, "conduction_bottom_at": "Γ", "distance_to_the_next_conduction_band_eV": 0.19, "hole_mass_mₑ": 1.3, "hole_masses_by_direction_mₑ": {"along b": 0.56, "along a": 2.0, "along c": 24}, "hole_density_of_states_mass_mₑ": 3.0, "effective_density_of_valence_states_at_300_K_per_cm3": 1.3e+20, "valence_top_at": "near k = (0, 0, 0.27)", "distance_to_the_next_valence_band_eV": 0.0}, "structure": {"cell": {"a": 11.857, "b": 6.909, "c": 10.041}, "sites": [["Cs", "4c", 0.0708, 0.25, 0.1327], ["Ba", "4c", 0.1521, 0.25, 0.6015], ["As", "4c", 0.329, 0.25, 0.8836], ["S", "4c", 0.4217, 0.25, 0.0693], ["S", "4c", 0.437, 0.25, 0.7094], ["S", "8d", 0.2249, 0.5063, 0.8693]], "relaxed_in": "r²SCAN+rVV10", "starting_structure": "a measured one from the Crystallography Open Database"}, "ground_state": {"method": "r²SCAN+rVV10", "program": "dft", "energy_above_hull_meV_per_atom": 0, "magnetic_order": "none"}, "notes_on_the_results": {"notes": ["The valence band comes within 0.02 eV of its top at Γ too."]}, "run_times": {"this_property": ["r²SCAN+rVV10 single point with band energies, 6 runs (28 atoms, 12 k-points): from 16 s (bands at 20 k-points) to 88 s (bands at 320 k-points) on 16 vCPUs (AMD EPYC), summing to 5.2 min.", "r²SCAN+rVV10 single point with band energies (28 atoms, 12 k-points, bands at 1 k-point): 24 s on 4 vCPUs (AMD EPYC).", "BoltzTraP2, band interpolation and Boltzmann transport (28 atoms, 12 bands, 361 irreducible k-points): 6 s on 4 vCPUs (AMD EPYC).", "Together these used 85 vCPU-minutes."]}}